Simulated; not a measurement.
{"formula": "GeBrF", "space_group": "P2_1/m", "property": "Bader charges", "method": {"name": "r²SCAN+rVV10, with Bader's analysis of the density", "program": "our DFT code", "known_error": "In our tests on over 100 crystals, our DFT code's and VASP's mean charges of an element differed by 0.01 e in the median, and by about 0.3 e at most, in perchlorates, where our DFT code's match a calculation with all the electrons."}, "notes": ["A Bader charge is not an oxidation state: in a salt it's usually smaller, and in an alloy it also counts how the atoms share the space.", "Our own script averages the atoms' charges, and gives any maximum of the density on a bond between two like atoms of a non-metal or metalloid to those atoms.", "The remaining notes are on the crystal's structure and ground state.", "The gap of a halide in r²SCAN+rVV10 is typically 25 to 35% too narrow, by our tests."], "caution": "The crystal's structure or ground state is in some doubt; see the notes after the results.", "values": {"mean_charges_e": {"Ge": 1.31, "Br": -0.54, "F": -0.77}, "mean_basin_volumes_Å3": {"Ge": 19.4, "Br": 34.3, "F": 15.1}}, "structure": {"cell": {"a": 5.019, "b": 5.426, "c": 5.9, "beta": 120.97}, "sites": [["Ge", "2e", 0.3322, 0.25, 0.172], ["Br", "2e", 0.2835, 0.25, 0.5688], ["F", "2a", 0, 0, 0]], "relaxed_in": "r²SCAN+rVV10", "starting_structure": "a calculated one from the Alexandria database"}, "ground_state": {"method": "r²SCAN+rVV10", "program": "our DFT code", "energy_above_hull_meV_per_atom": 40, "magnetic_order": "none"}, "notes_on_the_results": {"notes": ["The remaining notes are on the crystal's structure and ground state.", "The crystal's relaxation moved far from the starting structure."]}, "run_times": {"this_property": ["Our DFT code, r²SCAN+rVV10 single point with Bader charges (6 atoms, 280 k-points): 26 s on 4 vCPUs (Intel Xeon)."]}}